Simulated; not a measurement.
{"formula": "Ba10MgMn6O24F2", "space_group": "P1", "property": "Bader charges", "method": {"name": "r²SCAN+U (U = 1.7 eV on Mn), with Bader's analysis of the density", "program": "our DFT code", "known_error": "In our tests on over 100 crystals, our DFT code's and VASP's mean charges of an element differed by 0.01 e in the median, and by about 0.3 e at most, in perchlorates, where our DFT code's match a calculation with all the electrons."}, "notes": ["Sites are numbered by element in the order of the structure's list, and are given only where an element's atoms differ by 0.05 e or more.", "A Bader charge is not an oxidation state: in a salt it's usually smaller, and in an alloy it also counts how the atoms share the space.", "Our own script averages the atoms' charges, and gives any maximum of the density on a bond between two like atoms of a non-metal or metalloid to those atoms.", "The remaining notes are on the crystal's structure and ground state.", "In our tests on oxides, the gap in r²SCAN with a U missed measured ones by 0.5 eV on average, and was about as often too wide as too narrow.", "r²SCAN+U can choose the wrong magnetic order, or give one to a crystal that really has none."], "caution": "The crystal's structure or ground state is in some doubt; see the notes after the results.", "values": {"mean_charges_e": {"Ba": 1.64, "Mg": 1.73, "Mn": 1.9, "O": -1.16, "F": -0.88}, "charges_of_unlike_sites_e": {"Mn1": 1.95, "Mn2": 1.82, "Mn3": 1.94, "Mn4": 1.84, "Mn5": 1.94, "Mn6": 1.94, "O1": -1.12, "O2": -1.13, "O3": -1.25, "O4": -1.11, "O5": -1.38, "O6": -1.07, "O7": -1.07, "O8": -1.26, "O9": -1.11, "O10": -1.08, "O11": -1.42, "O12": -1.25, "O13": -1.11, "O14": -1.12, "O15": -1.17, "O16": -1.11, "O17": -1.14, "O18": -1.07, "O19": -1.11, "O20": -1.18, "O21": -1.1, "O22": -1.1, "O23": -1.19, "O24": -1.13}, "mean_basin_volumes_Å3": {"Ba": 24.9, "Mg": 5.1, "Mn": 8.4, "O": 16.9, "F": 18.0}}, "structure": {"cell": {"a": 8.08, "b": 10.256, "c": 10.353, "alpha": 119.39, "beta": 89.52, "gamma": 92.46}, "sites": [["Ba", "1a", 0, 0, 0], ["Ba", "1a", -0.0071, 0.7168, 0.5018], ["Ba", "1a", 0.221, 0.3287, 0.4366], ["Ba", "1a", 0.2506, 0.6614, 0.0786], ["Ba", "1a", 0.4731, 0.2427, 0.9897], ["Ba", "1a", 0.5045, 0.7487, 0.7661], ["Ba", "1a", 0.5496, 0.9598, 0.4832], ["Ba", "1a", 0.7067, 0.3347, 0.4176], ["Ba", "1a", 0.7589, 0.6631, 0.0957], ["Ba", "1a", 0.8794, 0.2386, 0.7757], ["Mg", "1a", 0.1915, 0.0689, 0.6159], ["Mn", "1a", -0.0118, 0.6177, 0.7835], ["Mn", "1a", 0.0237, 0.9576, 0.36], ["Mn", "1a", 0.4789, 0.5899, 0.3818], ["Mn", "1a", 0.4887, 0.3478, 0.7188], ["Mn", "1a", 0.4909, 0.0161, 0.1475], ["Mn", "1a", 0.9823, 0.3858, 0.1352], ["O", "1a", -0.0245, 0.5072, 0.5972], ["O", "1a", -0.0097, 0.5205, 0.8773], ["O", "1a", 0.0181, 0.8758, 0.1648], ["O", "1a", 0.0302, 0.5714, 0.2163], ["O", "1a", 0.0497, 0.1481, 0.5205], ["O", "1a", 0.1136, 0.2878, -0.002], ["O", "1a", 0.16, 0.7316, 0.8328], ["O", "1a", 0.1917, 0.8912, 0.4176], ["O", "1a", 0.3342, 0.0401, 0.054], ["O", "1a", 0.3283, 0.6663, 0.5076], ["O", "1a", 0.3809, 0.1818, 0.7152], ["O", "1a", 0.4551, 0.4601, 0.6354], ["O", "1a", 0.4513, 0.4011, 0.2903], ["O", "1a", 0.4567, 0.1043, 0.3325], ["O", "1a", 0.5175, 0.4608, 0.9081], ["O", "1a", 0.4911, 0.6595, 0.2642], ["O", "1a", 0.5121, 0.8292, 0.0775], ["O", "1a", 0.6643, 0.0938, 0.118], ["O", "1a", 0.6579, 0.6333, 0.483], ["O", "1a", 0.6599, 0.2532, 0.6175], ["O", "1a", 0.7923, 0.3633, 0.0569], ["O", "1a", 0.8262, 0.7322, 0.8427], ["O", "1a", 0.8424, 0.8766, 0.3889], ["O", "1a", 0.9823, 0.3197, 0.2564], ["F", "1a", 0.0593, 0.9968, 0.7236], ["F", "1a", 0.6493, 0.0101, 0.7573]], "relaxed_in": "r²SCAN+U (U = 1.7 eV on Mn)", "starting_structure": "a calculated one from the Materials Project"}, "ground_state": {"method": "r²SCAN+U", "program": "our DFT code", "energy_above_hull_meV_per_atom": 106, "magnetic_order": "ferromagnetic", "kind_of_order_is_decided_in_this_method": false}, "notes_on_the_results": {"notes": ["The remaining notes are on the crystal's structure and ground state.", "The magnetic order is undecided, since the lowest states are too close to rank with confidence."]}, "run_times": {"this_property": ["Our DFT code, r²SCAN+U single point with Bader charges (43 atoms, 64 k-points, spin-polarised): 6.4 min on 16 vCPUs (AMD EPYC)."]}}